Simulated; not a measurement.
{"formula": "BaHo2CuO5", "space_group": "Pnma", "property": "refractive index and optical absorption", "method": {"name": "r²SCAN by independent particles, moved to HSE06's gap, without excitons, local fields, phonons or spin–orbit coupling", "program": "our DFT code", "known_error": "We have no test on magnets or with 4f electrons held in the core, and in our tests on 54 other crystals with direct gaps over 1.2 eV, it missed the refractive index measured below the gap by 3% on average."}, "notes": ["The onsets share the error of HSE06's gap. In our tests on nine magnetic oxides of copper, HSE06's gap was always wider than the measured one, by 1.4 eV on average.", "The remaining notes are on the crystal's structure and ground state.", "Ho is calculated as trivalent, with its 4f electrons held in the core, so their moment and levels are left out. Its PAW file is pslibrary's, regenerated with an added f projector that was set by agreement with VASP.", "r²SCAN can choose the wrong magnetic order, or give one to a crystal that really has none."], "caution": "Some of these results are doubtful; see the notes after them.", "structure": {"cell": {"a": 12.1, "b": 5.634, "c": 7.106}, "sites": [["Ba", "4c", 0.0951, 0.25, 0.0695], ["Ho", "4c", 0.2121, 0.25, 0.6152], ["Ho", "4c", 0.4258, 0.25, 0.8973], ["Cu", "4c", 0.3392, 0.25, 0.2839], ["O", "4c", 0.3994, 0.25, 0.5827], ["O", "8d", 0.0676, 0.5062, 0.6638], ["O", "8d", 0.2277, 0.0041, 0.3561]], "relaxed_in": "r²SCAN", "starting_structure": "a measured one from the Crystallography Open Database"}, "values": {"refractive_index_at_long_wavelengths": 2.0, "electronic_permittivity": 4.01, "refractive_index_at_589_nm": 2.05, "refractive_index_at_589_nm_by_polarisation": {"along a": 2.09, "along b": 2.08, "along c": 1.98}, "birefringence_at_long_wavelengths": 0.084, "birefringence_at_589_nm": 0.108, "abbe_number": 27, "onset_of_direct_absorption_at_1_per_μm_eV": 3.76, "onset_above_band_gap_eV": 0.01, "onset_of_direct_absorption_at_10_per_μm_eV": 3.81, "direct_absorption_at_589_nm_per_μm": 0, "efficiency_of_an_ideal_solar_cell_0.5_μm_thick_by_direct_absorption_percent": 0.4}, "ground_state": {"method": "r²SCAN", "program": "our DFT code", "energy_above_hull_meV_per_atom": 0, "magnetic_order_without_4f_moments": "antiferromagnetic"}, "notes_on_the_results": {"notes": ["Every transition is moved up by 2.16 eV, which makes the least direct gap 3.75 eV, as in HSE06. That is also its band gap.", "The transition across r²SCAN's least direct gap is forbidden or nearly so: its Kane energy 2|p|²/m is under 0.01 eV. No transition at that point up to 3.0 eV higher has a mean Kane energy of 1 eV. But absorption is strong just above that gap, so the transition across the least direct gap doesn't describe the edge.", "Some polarisation reaches 1 per μm at 3.76 eV, and at 3.84 eV all of them do, a spread of 0.08 eV. By axis, it is first reached at 3.77 eV along a, 3.76 eV along b and 3.84 eV along c.", "Up to 11 eV, the mean ε₂, smoothed by 0.1 eV, has peaks of 2.8 at 3.9 eV and 0.98 at 5.1 eV.", "The shift exceeds the gap that it corrects, so the strength of the absorption near the edge is uncertain. Where that absorption is strong, the index is uncertain too, even at long wavelengths. In a magnet one shift for all transitions is crude, and those within an ion's own shell, which colour many such crystals, are missing. The 4f electrons of Ho are held in the core, so every transition from or to them is missing, and the real crystal can absorb light below these onsets.", "The order of its spins splits polarisations that the given structure makes alike, so the spread of the onsets is unsure, and the birefringence may owe something to that order.", "The remaining notes are on the crystal's structure and ground state.", "Without a U, the gap in r²SCAN of a compound with moments on an open d shell can be several times too narrow."]}, "run_times": {"this_property": ["Our DFT code, HSE06 single point with band energies (72 atoms, 4 k-points, bands at 6 k-points, spin-polarised): 24 min on 32 vCPUs (AMD EPYC).", "Our DFT code, r²SCAN single point with independent-particle optics (72 atoms, 48 k-points, 653 bands, k·p interpolation between the k-points, spin-polarised): 8.1 min on 16 vCPUs (AMD EPYC).", "Our DFT code, r²SCAN single point with independent-particle optics (72 atoms, 48 k-points, 1 k-point for the optics, 220 empty bands, spin-polarised): 4.1 min on 16 vCPUs (AMD EPYC).", "Together these used 16 vCPU-hours."]}}